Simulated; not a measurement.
{"formula": "InGa3P4", "space_group": "P-43m", "property": "electric field gradients and quadrupole couplings", "method": {"name": "r²SCAN", "program": "dft", "known_error": "In our tests on 74 crystals, 83 quadrupole couplings of various elements lay typically 10% from the measured ones, and within 25% four times in five, though small ones can be far off."}, "notes": ["The gradients are for atoms at rest. Vzz is the tensor's principal value of largest size. A coupling is the size of eQVzz/h, for the isotope's tabulated quadrupole moment Q (Stone, IAEA, INDC(NDS)-0833, 2021).", "Spin–orbit coupling is left out, which can move the gradients at and beside In. In our tests it moved some heavy elements' by next to nothing, and Bi's in Bi₂Se₃ by over half.", "The remaining notes are on the crystal's structure and ground state.", "The gap in r²SCAN is typically 20 to 30% too narrow, by our tests."], "values": {"sites": {"In": {"Vzz_1e21_V_per_m2": 0.0}, "Ga": {"Vzz_1e21_V_per_m2": -1.47, "asymmetry": 0.0, "Vzz_axis": "along ⟨100⟩", "isotope": "69Ga", "quadrupole_coupling_size_MHz": 6.09, "highest_NQR_line_MHz": 3.05}, "P": {"Vzz_1e21_V_per_m2": -1.37, "asymmetry": 0.0}}}, "structure": {"cell": {"a": 5.566}, "sites": [["In", "1a", 0, 0, 0], ["Ga", "3c", 0, 0.5, 0.5], ["P", "4e", 0.2602, 0.2602, 0.2602]], "relaxed_in": "r²SCAN", "starting_structure": "an ordered model of a disordered alloy, made by putting other elements into a structure from the Materials Project or the Crystallography Open Database and relaxing it with the learned potential PET-OMat"}, "ground_state": {"method": "r²SCAN", "program": "dft", "energy_above_hull_meV_per_atom": 25, "magnetic_order": "none"}, "notes_on_the_results": {"notes": ["Among the atoms of Ga, Vzz lies along 3 different directions.", "By Löwdin's projections, Ga's p orbital along the axis of Vzz holds 0.63 electrons, and the two across it 0.60 each on average. These counts move charge from anions to cations, so they compare only between sites with like neighbours, and to about 0.03 electron. In our tests an imbalance of under 0.2 electron followed the gradient poorly."]}, "run_times": {"this_property": ["r²SCAN single point with electric field gradients (8 atoms, 256 k-points): 5 s on 4 vCPUs (AMD EPYC).", "r²SCAN single point (8 atoms, 256 k-points): 7 s on 4 vCPUs (AMD EPYC).", "Together these used 48 vCPU-seconds."]}}